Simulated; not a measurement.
{"formula": "Sc2MnPd9", "space_group": "P4/mmm", "property": "Bader charges", "method": {"name": "r²SCAN, with Bader's analysis of the density", "program": "our DFT code", "known_error": "In our tests on over 100 crystals, our DFT code's and VASP's mean charges of an element differed by 0.01 e in the median, and by about 0.3 e at most, in perchlorates, where our DFT code's match a calculation with all the electrons."}, "notes": ["Sites are numbered by element in the order of the structure's list, and are given only where an element's atoms differ by 0.05 e or more.", "A Bader charge is not an oxidation state: in a salt it's usually smaller, and in an alloy it also counts how the atoms share the space.", "Our own script averages the atoms' charges, and gives any maximum of the density on a bond between two like atoms of a non-metal or metalloid to those atoms.", "Electrons between the atoms, as in an electride, count as an atom's unless the density has a maximum there.", "The remaining notes are on the crystal's structure and ground state.", "r²SCAN can give a metal moments that are too large, or that the real one lacks, and can choose the wrong order."], "caution": "The crystal's structure or ground state is in some doubt; see the notes after the results.", "values": {"mean_charges_e": {"Sc": 1.66, "Mn": 0.96, "Pd": -0.48}, "charges_of_unlike_sites_e": {"Pd1": -0.34, "Pd2": -0.54, "Pd3": -0.55, "Pd4": -0.45}, "mean_basin_volumes_Å3": {"Sc": 9.8, "Mn": 11.1, "Pd": 17.2}}, "structure": {"cell": {"a": 3.949, "c": 11.871}, "sites": [["Sc", "2g", 0, 0, 0.3304], ["Mn", "1a", 0, 0, 0], ["Pd", "1c", 0.5, 0.5, 0], ["Pd", "2e", 0, 0.5, 0.5], ["Pd", "2h", 0.5, 0.5, 0.3322], ["Pd", "4i", 0, 0.5, 0.1632]], "relaxed_in": "r²SCAN", "starting_structure": "a calculated one from the Alexandria database"}, "ground_state": {"method": "r²SCAN", "program": "our DFT code", "energy_above_hull_meV_per_atom": 8, "magnetic_order": "antiferromagnetic", "kind_of_order_is_decided_in_this_method": false}, "notes_on_the_results": {"notes": ["The remaining notes are on the crystal's structure and ground state.", "The magnetic order is undecided, since the lowest states are too close to rank with confidence."]}, "run_times": {"this_property": ["Our DFT code, r²SCAN single point with Bader charges (24 atoms, 324 k-points, spin-polarised): 73 s on 16 vCPUs (Intel Xeon)."]}}